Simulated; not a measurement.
{"formula": "LaFeCoSi2", "space_group": "I-4m2", "property": "band gap", "method": {"name": "HSE06, without phonons or spin–orbit coupling", "program": "dft", "known_error": "In our tests HSE06 closed several narrow gaps, of up to 0.3 eV, and an optical one of 0.75 eV. A zero can also be false where the real crystal has a lower symmetry."}, "notes": ["The remaining notes are on the crystal's structure and ground state.", "r²SCAN puts the magnetic metals Cr, Fe and Co too low in energy beside many of their compounds, so one that has been made can seem unstable, most of all where that element is among its competing phases.", "r²SCAN can give a metal moments that are too large, or that the real one lacks, and can choose the wrong order."], "caution": "Some of these results are doubtful; see the notes after them.", "structure": {"cell": {"a": 4.032, "c": 10.085}, "sites": [["La", "2a", 0, 0, 0], ["Fe", "2c", 0, 0.5, 0.25], ["Co", "2d", 0, 0.5, 0.75], ["Si", "4e", 0, 0, 0.359]], "relaxed_in": "r²SCAN", "starting_structure": "a calculated one from the Open Quantum Materials Database"}, "values": {"band_gap_eV": 0.0}, "ground_state": {"method": "r²SCAN", "program": "dft", "energy_above_hull_meV_per_atom": 34, "band_gap_eV": 0.0, "magnetic_order": "antiferromagnetic"}, "notes_on_the_results": {"notes": ["The moments change markedly in HSE06: one on Fe is 2.50 μB, against 1.41 μB in r²SCAN.", "In a metal a hybrid usually overstates the moments of d electrons, so the larger moment needn't be the right one."]}, "run_times": {"this_property": ["HSE06 single point with band energies (10 atoms, 147 k-points, bands at 7 k-points, spin-polarised): 67 s on 16 vCPUs (AMD EPYC).", "HSE06 single point (10 atoms, 147 k-points, spin-polarised): 3.1 min on 16 vCPUs (AMD EPYC).", "Together these used 67 vCPU-minutes."]}}